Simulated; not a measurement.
{"material": "amorphous Ho₀.₆Ta₀.₄O₁.₉ on GaN", "family": "amorphous insulators on GaN and silicon carbide", "design": {"channel": "GaN", "host": "Ho", "guest": "Ta", "share": 0.4, "nitrogen": 0}, "what": "one periodic stack of amorphous Ho₀.₆Ta₀.₄O₁.₉ and GaN(0001), with two interfaces", "formula": "Ga120Ho22Ta14H18N120O77", "method": "Quenched from the melt with the learned potential PET-MAD, and partly relaxed in r²SCAN (our DFT code) with the channel's inner planes held. The barriers use this stack's line-up, HSE06 edges for the channel, and dielectric-dependent PBE0 edges for the vibrating glass. The channel is two mirrored halves, whose backs are capped with hydrogen and face each other across a gap.", "check_against_measurements": {"summary": "Barriers for holes were compared with 18 photoemission values from three groups, mostly of simple oxides on GaN. A change of insulator within one group's values was 0.63 eV off, against 1.03 eV for predicting no change, but among the metal oxides alone it was hardly better than predicting no change. Barriers for electrons failed the same check (1.6 eV off, no better than no change), and oxynitrides, the interface's own dipole and the other properties are unchecked.", "properties": {"barrier for holes": {"bar": "missed, with an error in a change of 0.63 eV, where 0.5 was allowed and predicting no change gives 1.03", "least_change_taken_as_resolved": "0.65 eV"}}, "failed": {"barrier for electrons": "an error in a change of 1.63 eV, against a bar of 0.50 and 1.60 for predicting no change"}}, "known_limit": "Against 12 measured cases on GaN and SiC, ten of this method's conduction edges were within about 0.8 eV, as often high as low. MgO's was about 3 eV too low, and that of an oxide of Al and Ti 1.5 eV too high. So a change in the barrier for electrons between insulators was no better than predicting none. Where our DFT code holds a lanthanide's 4f shell in the core, it uses pslibrary's PAW files with an added f projector. That projector was set by agreement with VASP, so a repeat in VASP isn't wholly independent.", "caveats": ["The learned potential treated Ho as Y. DFT has Ho with its 4f shell in the core, so the edges leave out any 4f levels.", "By our own rule, a cell is partly crystallised if its cations' strongest Bragg peak is over half a perfect crystal's. Glassy ones have 0.15 to 0.4 of it, and some lie between.", "The hybrid's gaps of these glasses can miss those of real films by about 2 eV either way. Silica's is 9.9 eV against a measured 8.9 (Afanas'ev and Stesmans, 2000), and MgO's barriers on GaN are 2.3 eV for holes and 0.1 for electrons, against a measured 1.2 and 2.8 (Supardan and colleagues, 2019)."], "quench_ps": 13.8, "partly_crystallised": false, "strongest_bragg_peak_of_the_cations": 0.361, "barriers_ev": {"electrons": 1.083, "holes": 1.725}, "r2scan_gap_at_one_k_point_ev": 2.38, "largest_force_left_ev_angstrom": 0.136, "structure_from_learned_potential": {"lattice_angstrom": [[9.567, 5.524, 0.0], [-9.567, 5.524, 0.0], [0.0, 0.0, 45.335]], "sites_fractional": [["Ga", 0.0017, 0.5002, 0.618], ["Ga", 0.1674, 0.8345, 0.617], ["Ga", 0.9939, 0.9933, 0.6185], ["Ga", 0.1645, 0.327, 0.6188], ["Ga", 0.3326, 0.6677, 0.6186], ["Ga", 0.3333, 0.1678, 0.6179], ["Ga", 0.4949, 0.4999, 0.62], ["Ga", 0.6632, 0.8315, 0.6197], ["Ga", 0.5009, 0.999, 0.6181], ["Ga", 0.6671, 0.3299, 0.6206], ["Ga", 0.8289, 0.6612, 0.619], ["Ga", 0.8305, 0.1645, 0.6197], ["N", 0.1677, 0.6671, 0.604], ["N", 0.3349, 0.0027, 0.6042], ["N", 0.1623, 0.1601, 0.6048], ["N", 0.3284, 0.4966, 0.6052], ["N", 0.4998, 0.8317, 0.6042], ["N", 0.5002, 0.3355, 0.6055], ["N", 0.663, 0.6647, 0.6053], ["N", 0.8293, 0.9977, 0.605], ["N", 0.6671, 0.1664, 0.6045], ["N", 0.8329, 0.4977, 0.605], ["N", 0.996, 0.8282, 0.6045], ["N", 0.9994, 0.3304, 0.6052], ["Ga", 0.1671, 0.6665, 0.5613], ["Ga", 0.334, 0.0007, 0.5614], ["Ga", 0.166, 0.1656, 0.5616], ["Ga", 0.3329, 0.4995, 0.5619], ["Ga", 0.5004, 0.8332, 0.5616], ["Ga", 0.5008, 0.3342, 0.5622], ["Ga", 0.6661, 0.6666, 0.5621], ["Ga", 0.8324, 0.9998, 0.5619], ["Ga", 0.6671, 0.1671, 0.5618], ["Ga", 0.833, 0.4995, 0.562], ["Ga", 0.9991, 0.8324, 0.5616], ["Ga", 0.9997, 0.3326, 0.562], ["N", 0.0, 0.5, 0.5475], ["N", 0.1667, 0.8333, 0.5475], ["N", 0.0, 0.0, 0.5475], ["N", 0.1667, 0.3333, 0.5475], ["N", 0.3333, 0.6667, 0.5475], ["N", 0.3333, 0.1667, 0.5475], ["N", 0.5, 0.5, 0.5475], ["N", 0.6667, 0.8333, 0.5475], ["N", 0.5, 0.0, 0.5475], ["N", 0.6667, 0.3333, 0.5475], ["N", 0.8333, 0.6667, 0.5475], ["N", 0.8333, 0.1667, 0.5475], ["Ga", 0.0, 0.5, 0.5043], ["Ga", 0.1667, 0.8333, 0.5043], ["Ga", 0.0, 0.0, 0.5043], ["Ga", 0.1667, 0.3333, 0.5043], ["Ga", 0.3333, 0.6667, 0.5043], ["Ga", 0.3333, 0.1667, 0.5043], ["Ga", 0.5, 0.5, 0.5043], ["Ga", 0.6667, 0.8333, 0.5043], ["Ga", 0.5, 0.0, 0.5043], ["Ga", 0.6667, 0.3333, 0.5043], ["Ga", 0.8333, 0.6667, 0.5043], ["Ga", 0.8333, 0.1667, 0.5043], ["N", 0.1667, 0.6667, 0.4902], ["N", 0.3333, 1.0, 0.4902], ["N", 0.1667, 0.1667, 0.4902], ["N", 0.3333, 0.5, 0.4902], ["N", 0.5, 0.8333, 0.4902], ["N", 0.5, 0.3333, 0.4902], ["N", 0.6667, 0.6667, 0.4902], ["N", 0.8333, 1.0, 0.4902], ["N", 0.6667, 0.1667, 0.4902], ["N", 0.8333, 0.5, 0.4902], ["N", 0.0, 0.8333, 0.4902], ["N", 1.0, 0.3333, 0.4902], ["Ga", 0.1667, 0.6667, 0.447], ["Ga", 0.3333, 1.0, 0.447], ["Ga", 0.1667, 0.1667, 0.447], ["Ga", 0.3333, 0.5, 0.447], ["Ga", 0.5, 0.8333, 0.447], ["Ga", 0.5, 0.3333, 0.447], ["Ga", 0.6667, 0.6667, 0.447], ["Ga", 0.8333, 1.0, 0.447], ["Ga", 0.6667, 0.1667, 0.447], ["Ga", 0.8333, 0.5, 0.447], ["Ga", 0.0, 0.8333, 0.447], ["Ga", 1.0, 0.3333, 0.447], ["N", 0.0, 0.5, 0.4329], ["N", 0.1667, 0.8333, 0.4329], ["N", 0.0, 0.0, 0.4329], ["N", 0.1667, 0.3333, 0.4329], ["N", 0.3333, 0.6667, 0.4329], ["N", 0.3333, 0.1667, 0.4329], ["N", 0.5, 0.5, 0.4329], ["N", 0.6667, 0.8333, 0.4329], ["N", 0.5, 0.0, 0.4329], ["N", 0.6667, 0.3333, 0.4329], ["N", 0.8333, 0.6667, 0.4329], ["N", 0.8333, 0.1667, 0.4329], ["Ga", 0.0, 0.5, 0.3897], ["Ga", 0.1667, 0.8333, 0.3897], ["Ga", 0.0, 0.0, 0.3897], ["Ga", 0.1667, 0.3333, 0.3897], ["Ga", 0.3333, 0.6667, 0.3897], ["Ga", 0.3333, 0.1667, 0.3897], ["Ga", 0.5, 0.5, 0.3897], ["Ga", 0.6667, 0.8333, 0.3897], ["Ga", 0.5, 0.0, 0.3897], ["Ga", 0.6667, 0.3333, 0.3897], ["Ga", 0.8333, 0.6667, 0.3897], ["Ga", 0.8333, 0.1667, 0.3897], ["N", 0.1667, 0.6667, 0.3756], ["N", 0.3333, 1.0, 0.3756], ["N", 0.1667, 0.1667, 0.3756], ["N", 0.3333, 0.5, 0.3756], ["N", 0.5, 0.8333, 0.3756], ["N", 0.5, 0.3333, 0.3756], ["N", 0.6667, 0.6667, 0.3756], ["N", 0.8333, 1.0, 0.3756], ["N", 0.6667, 0.1667, 0.3756], ["N", 0.8333, 0.5, 0.3756], ["N", 0.0, 0.8333, 0.3756], ["N", 1.0, 0.3333, 0.3756], ["H", 0.3333, 1.0, 0.3531], ["H", 0.1667, 0.1667, 0.3531], ["H", 0.3333, 0.5, 0.3531], ["H", 0.5, 0.8333, 0.3531], ["H", 0.6667, 0.6667, 0.3531], ["H", 0.6667, 0.1667, 0.3531], ["H", 0.8333, 0.5, 0.3531], ["H", 0.0, 0.8333, 0.3531], ["H", 1.0, 0.3333, 0.3531], ["Ga", 0.0024, 0.506, 0.9986], ["Ga", 0.1686, 0.8345, 0.9985], ["Ga", 0.0009, 0.0024, 0.0007], ["Ga", 0.1653, 0.3334, 0.0009], ["Ga", 0.3319, 0.6699, 0.0017], ["Ga", 0.3312, 0.1665, 0.0025], ["Ga", 0.4975, 0.501, 0.0009], ["Ga", 0.6631, 0.8278, 0.9992], ["Ga", 0.5023, 0.999, 0.9995], ["Ga", 0.6644, 0.334, 0.9989], ["Ga", 0.833, 0.6667, 0.0016], ["Ga", 0.8356, 0.1701, 0.9984], ["N", 0.1666, 0.6701, 0.0146], ["N", 0.3353, 0.0001, 0.0137], ["N", 0.1652, 0.1677, 0.0154], ["N", 0.3308, 0.5009, 0.0143], ["N", 0.5015, 0.8344, 0.0147], ["N", 0.4982, 0.3347, 0.0144], ["N", 0.6651, 0.6658, 0.0149], ["N", 0.8305, 0.9988, 0.0126], ["N", 0.668, 0.1685, 0.0132], ["N", 0.8324, 0.4984, 0.0138], ["N", 0.0022, 0.8357, 0.0139], ["N", 0.9996, 0.3359, 0.0137], ["Ga", 0.1662, 0.667, 0.0573], ["Ga", 0.3336, 0.9991, 0.057], ["Ga", 0.1663, 0.1668, 0.058], ["Ga", 0.333, 0.5, 0.0574], ["Ga", 0.5007, 0.8339, 0.0574], ["Ga", 0.5005, 0.3339, 0.0574], ["Ga", 0.6665, 0.667, 0.0576], ["Ga", 0.8327, 0.9999, 0.0565], ["Ga", 0.6671, 0.1671, 0.0565], ["Ga", 0.8334, 0.4992, 0.0569], ["Ga", 0.001, 0.8338, 0.057], ["Ga", 0.9996, 0.3338, 0.0568], ["N", 0.0, 0.5, 0.0714], ["N", 0.1667, 0.8333, 0.0714], ["N", 0.0, 0.0, 0.0714], ["N", 0.1667, 0.3333, 0.0714], ["N", 0.3333, 0.6667, 0.0714], ["N", 0.3333, 0.1667, 0.0714], ["N", 0.5, 0.5, 0.0714], ["N", 0.6667, 0.8333, 0.0714], ["N", 0.5, 0.0, 0.0714], ["N", 0.6667, 0.3333, 0.0714], ["N", 0.8333, 0.6667, 0.0714], ["N", 0.8333, 0.1667, 0.0714], ["Ga", 0.0, 0.5, 0.1146], ["Ga", 0.1667, 0.8333, 0.1146], ["Ga", 0.0, 0.0, 0.1146], ["Ga", 0.1667, 0.3333, 0.1146], ["Ga", 0.3333, 0.6667, 0.1146], ["Ga", 0.3333, 0.1667, 0.1146], ["Ga", 0.5, 0.5, 0.1146], ["Ga", 0.6667, 0.8333, 0.1146], ["Ga", 0.5, 0.0, 0.1146], ["Ga", 0.6667, 0.3333, 0.1146], ["Ga", 0.8333, 0.6667, 0.1146], ["Ga", 0.8333, 0.1667, 0.1146], ["N", 0.1667, 0.6667, 0.1287], ["N", 0.3333, 1.0, 0.1287], ["N", 0.1667, 0.1667, 0.1287], ["N", 0.3333, 0.5, 0.1287], ["N", 0.5, 0.8333, 0.1287], ["N", 0.5, 0.3333, 0.1287], ["N", 0.6667, 0.6667, 0.1287], ["N", 0.8333, 1.0, 0.1287], ["N", 0.6667, 0.1667, 0.1287], ["N", 0.8333, 0.5, 0.1287], ["N", 0.0, 0.8333, 0.1287], ["N", 1.0, 0.3333, 0.1287], ["Ga", 0.1667, 0.6667, 0.1719], ["Ga", 0.3333, 1.0, 0.1719], ["Ga", 0.1667, 0.1667, 0.1719], ["Ga", 0.3333, 0.5, 0.1719], ["Ga", 0.5, 0.8333, 0.1719], ["Ga", 0.5, 0.3333, 0.1719], ["Ga", 0.6667, 0.6667, 0.1719], ["Ga", 0.8333, 1.0, 0.1719], ["Ga", 0.6667, 0.1667, 0.1719], ["Ga", 0.8333, 0.5, 0.1719], ["Ga", 0.0, 0.8333, 0.1719], ["Ga", 1.0, 0.3333, 0.1719], ["N", 0.0, 0.5, 0.186], ["N", 0.1667, 0.8333, 0.186], ["N", 0.0, 0.0, 0.186], ["N", 0.1667, 0.3333, 0.186], ["N", 0.3333, 0.6667, 0.186], ["N", 0.3333, 0.1667, 0.186], ["N", 0.5, 0.5, 0.186], ["N", 0.6667, 0.8333, 0.186], ["N", 0.5, 0.0, 0.186], ["N", 0.6667, 0.3333, 0.186], ["N", 0.8333, 0.6667, 0.186], ["N", 0.8333, 0.1667, 0.186], ["Ga", 0.0, 0.5, 0.2292], ["Ga", 0.1667, 0.8333, 0.2292], ["Ga", 0.0, 0.0, 0.2292], ["Ga", 0.1667, 0.3333, 0.2292], ["Ga", 0.3333, 0.6667, 0.2292], ["Ga", 0.3333, 0.1667, 0.2292], ["Ga", 0.5, 0.5, 0.2292], ["Ga", 0.6667, 0.8333, 0.2292], ["Ga", 0.5, 0.0, 0.2292], ["Ga", 0.6667, 0.3333, 0.2292], ["Ga", 0.8333, 0.6667, 0.2292], ["Ga", 0.8333, 0.1667, 0.2292], ["N", 0.1667, 0.6667, 0.2433], ["N", 0.3333, 1.0, 0.2433], ["N", 0.1667, 0.1667, 0.2433], ["N", 0.3333, 0.5, 0.2433], ["N", 0.5, 0.8333, 0.2433], ["N", 0.5, 0.3333, 0.2433], ["N", 0.6667, 0.6667, 0.2433], ["N", 0.8333, 1.0, 0.2433], ["N", 0.6667, 0.1667, 0.2433], ["N", 0.8333, 0.5, 0.2433], ["N", 0.0, 0.8333, 0.2433], ["N", 1.0, 0.3333, 0.2433], ["H", 0.3333, 1.0, 0.2658], ["H", 0.1667, 0.1667, 0.2658], ["H", 0.3333, 0.5, 0.2658], ["H", 0.5, 0.8333, 0.2658], ["H", 0.6667, 0.6667, 0.2658], ["H", 0.6667, 0.1667, 0.2658], ["H", 0.8333, 0.5, 0.2658], ["H", 0.0, 0.8333, 0.2658], ["H", 1.0, 0.3333, 0.2658], ["Ta", 0.1773, 0.1726, 0.9365], ["Ta", 0.7181, 0.2782, 0.872], ["O", 0.6657, 0.3317, 0.6604], ["O", 0.6607, 0.3774, 0.7335], ["Ta", 0.9651, 0.1465, 0.8739], ["O", 0.4827, 0.5083, 0.6615], ["O", 0.1078, 0.0248, 0.9069], ["O", 0.4811, 0.77, 0.7778], ["Ho", 0.6854, 0.9995, 0.9316], ["Ta", 0.4658, 0.6585, 0.6879], ["Ta", 0.4767, 0.3065, 0.7553], ["O", 0.4951, 0.5223, 0.9598], ["O", 0.4167, 0.1231, 0.7664], ["Ho", 0.6647, 0.7495, 0.8731], ["Ho", 0.0643, 0.856, 0.7478], ["O", 0.9103, 0.2808, 0.8806], ["O", 0.417, 0.91, 0.8168], ["O", 0.1021, 0.2593, 0.906], ["Ta", 0.8262, 0.82, 0.6842], ["O", 0.8231, 0.9834, 0.891], ["O", 0.3198, 0.533, 0.7112], ["O", 0.6369, 0.8082, 0.9581], ["O", 0.8672, 0.4278, 0.7794], ["O", 0.3401, 0.9733, 0.9025], ["Ho", 0.9508, 0.1031, 0.7464], ["O", 0.661, 0.1633, 0.9065], ["O", 0.8176, 0.7047, 0.9019], ["O", 0.0657, 0.0219, 0.771], ["O", 0.8096, 0.6506, 0.6603], ["O", 0.5134, 0.0007, 0.9585], ["O", 0.8281, 0.6722, 0.9615], ["O", 0.2462, 0.6773, 0.8336], ["Ho", 0.0571, 0.6815, 0.6868], ["O", 0.3574, 0.6782, 0.6589], ["O", 0.1409, 0.1828, 0.857], ["O", 0.7847, 0.9578, 0.7792], ["O", 0.0241, 0.507, 0.6584], ["O", 0.2847, 0.5566, 0.912], ["O", 0.3473, 0.6886, 0.9608], ["Ho", 0.6253, 0.4604, 0.6862], ["O", 0.5817, 0.372, 0.794], ["Ta", 0.8225, 0.3634, 0.7423], ["Ho", 0.5088, 0.1466, 0.8144], ["Ho", 0.2871, 0.0985, 0.8742], ["O", 0.459, 0.6074, 0.8465], ["O", 0.9091, 0.1069, 0.8316], ["O", 0.3134, 0.1615, 0.9614], ["Ta", 0.461, 0.4699, 0.8073], ["O", 0.2555, 0.0142, 0.8281], ["O", 0.1177, 0.2686, 0.717], ["O", 0.3269, 0.1776, 0.6596], ["Ta", 0.7287, 0.0301, 0.8103], ["O", 0.8295, 0.2076, 0.726], ["O", 0.8341, 0.1656, 0.6606], ["Ho", 0.1299, 0.1607, 0.8072], ["O", 0.8275, 0.4525, 0.8469], ["O", 0.6441, 0.6596, 0.7066], ["O", 0.7786, 0.6644, 0.8487], ["Ho", 0.2568, 0.7669, 0.9229], ["O", 0.4928, 0.5007, 0.7586], ["Ho", 0.329, 0.4242, 0.8805], ["Ta", 0.4267, 0.7266, 0.818], ["O", 0.3498, 0.2642, 0.9091], ["O", 0.5286, 0.8047, 0.9073], ["O", 0.1574, 0.313, 0.9597], ["O", 0.6408, 0.0938, 0.7838], ["O", 0.0239, 0.721, 0.8366], ["O", 0.9548, 0.9539, 0.6585], ["Ta", 0.4631, 0.6513, 0.9352], ["O", 0.7009, 0.1603, 0.8381], ["O", 0.2271, 0.8293, 0.7193], ["O", 0.5311, 0.2249, 0.8628], ["O", 0.6601, 0.8219, 0.6618], ["O", 0.6199, 0.8673, 0.8336], ["O", 0.8137, 0.9364, 0.7143], ["Ho", 0.2516, 0.4308, 0.7544], ["O", 0.8552, 0.7098, 0.7668], ["O", 0.1696, 0.8344, 0.9577], ["O", 0.1786, 0.843, 0.6571], ["O", 0.0569, 0.7047, 0.898], ["Ho", 0.6603, 0.021, 0.6908], ["O", 0.8482, 0.177, 0.9573], ["Ta", 0.8905, 0.6183, 0.8736], ["O", 0.532, 0.5658, 0.9035], ["Ho", 0.8082, 0.5779, 0.8049], ["O", 0.0257, 0.5228, 0.9588], ["O", 0.4064, 0.3119, 0.7148], ["O", 0.3249, 0.5279, 0.7996], ["Ho", 0.4783, 0.1449, 0.9336], ["O", 0.5159, 0.0593, 0.7164], ["Ho", 0.9983, 0.3331, 0.6843], ["Ta", 0.2051, 0.8212, 0.82], ["O", 0.6319, 0.6364, 0.8033], ["O", 0.9667, 0.4883, 0.7187], ["Ho", 0.3449, 0.0036, 0.6849], ["O", 0.0639, 0.2734, 0.7775], ["O", 0.1843, 0.7997, 0.7801], ["O", 0.3899, 0.3418, 0.8388], ["O", 0.633, 0.3332, 0.9588], ["Ho", 0.0043, 0.3613, 0.9328], ["Ho", 0.9933, 0.8273, 0.9335], ["Ho", 0.4203, 0.9069, 0.7498], ["O", 0.1666, 0.0552, 0.7073], ["Ho", 0.6696, 0.7343, 0.7562], ["O", 0.5041, 0.9958, 0.6581], ["Ho", 0.673, 0.5176, 0.9334], ["Ta", 0.2367, 0.2268, 0.6906], ["O", 0.5153, 0.8118, 0.715], ["O", 0.7783, 0.4481, 0.8992], ["O", 0.155, 0.2951, 0.6601], ["O", 0.939, 0.7705, 0.7077], ["O", 0.0243, 0.0185, 0.9595], ["O", 0.3198, 0.2924, 0.7805]]}, "structure_after_r2scan": {"lattice_angstrom": [[9.567, 5.524, 0.0], [-9.567, 5.524, 0.0], [0.0, 0.0, 45.335]], "sites_fractional": [["Ga", 0.0031, 0.4986, 0.619], ["Ga", 0.1678, 0.832, 0.6183], ["Ga", 0.9947, 0.9918, 0.6189], ["Ga", 0.1648, 0.3257, 0.6193], ["Ga", 0.3342, 0.6667, 0.6191], ["Ga", 0.3341, 0.1667, 0.618], ["Ga", 0.496, 0.4987, 0.6205], ["Ga", 0.665, 0.8307, 0.6203], ["Ga", 0.5021, 0.998, 0.6184], ["Ga", 0.6669, 0.3288, 0.6203], ["Ga", 0.8279, 0.6593, 0.6186], ["Ga", 0.8314, 0.1634, 0.6198], ["N", 0.1688, 0.6657, 0.6046], ["N", 0.3349, 0.0006, 0.6048], ["N", 0.1629, 0.1591, 0.6051], ["N", 0.3292, 0.4955, 0.6057], ["N", 0.5013, 0.8309, 0.6046], ["N", 0.5002, 0.3346, 0.6055], ["N", 0.6626, 0.6638, 0.6052], ["N", 0.8307, 0.9965, 0.6053], ["N", 0.6678, 0.1651, 0.6046], ["N", 0.8345, 0.4965, 0.6053], ["N", 0.9972, 0.8268, 0.605], ["N", 0.0002, 0.3293, 0.6054], ["Ga", 0.1671, 0.6665, 0.5617], ["Ga", 0.3339, 0.0002, 0.5617], ["Ga", 0.1659, 0.1656, 0.5618], ["Ga", 0.333, 0.4995, 0.5622], ["Ga", 0.5006, 0.8331, 0.5618], ["Ga", 0.5007, 0.3343, 0.5622], ["Ga", 0.6657, 0.6665, 0.5621], ["Ga", 0.8324, 0.9995, 0.5621], ["Ga", 0.6671, 0.1669, 0.5619], ["Ga", 0.8335, 0.4994, 0.5621], ["Ga", 0.9995, 0.8323, 0.5618], ["Ga", 0.9999, 0.3326, 0.5621], ["N", 0.0, 0.5, 0.5475], ["N", 0.1667, 0.8333, 0.5475], ["N", 0.0, 0.0, 0.5475], ["N", 0.1667, 0.3333, 0.5475], ["N", 0.3333, 0.6667, 0.5475], ["N", 0.3333, 0.1667, 0.5475], ["N", 0.5, 0.5, 0.5475], ["N", 0.6667, 0.8333, 0.5475], ["N", 0.5, 0.0, 0.5475], ["N", 0.6667, 0.3333, 0.5475], ["N", 0.8333, 0.6667, 0.5475], ["N", 0.8333, 0.1667, 0.5475], ["Ga", 0.0, 0.5, 0.5043], ["Ga", 0.1667, 0.8333, 0.5043], ["Ga", 0.0, 0.0, 0.5043], ["Ga", 0.1667, 0.3333, 0.5043], ["Ga", 0.3333, 0.6667, 0.5043], ["Ga", 0.3333, 0.1667, 0.5043], ["Ga", 0.5, 0.5, 0.5043], ["Ga", 0.6667, 0.8333, 0.5043], ["Ga", 0.5, 0.0, 0.5043], ["Ga", 0.6667, 0.3333, 0.5043], ["Ga", 0.8333, 0.6667, 0.5043], ["Ga", 0.8333, 0.1667, 0.5043], ["N", 0.1667, 0.6667, 0.4902], ["N", 0.3333, 1.0, 0.4902], ["N", 0.1667, 0.1667, 0.4902], ["N", 0.3333, 0.5, 0.4902], ["N", 0.5, 0.8333, 0.4902], ["N", 0.5, 0.3333, 0.4902], ["N", 0.6667, 0.6667, 0.4902], ["N", 0.8333, 1.0, 0.4902], ["N", 0.6667, 0.1667, 0.4902], ["N", 0.8333, 0.5, 0.4902], ["N", 0.0, 0.8333, 0.4902], ["N", 1.0, 0.3333, 0.4902], ["Ga", 0.1667, 0.6667, 0.447], ["Ga", 0.3333, 1.0, 0.447], ["Ga", 0.1667, 0.1667, 0.447], ["Ga", 0.3333, 0.5, 0.447], ["Ga", 0.5, 0.8333, 0.447], ["Ga", 0.5, 0.3333, 0.447], ["Ga", 0.6667, 0.6667, 0.447], ["Ga", 0.8333, 1.0, 0.447], ["Ga", 0.6667, 0.1667, 0.447], ["Ga", 0.8333, 0.5, 0.447], ["Ga", 0.0, 0.8333, 0.447], ["Ga", 1.0, 0.3333, 0.447], ["N", 0.0, 0.5, 0.4329], ["N", 0.1667, 0.8333, 0.4329], ["N", 0.0, 0.0, 0.4329], ["N", 0.1667, 0.3333, 0.4329], ["N", 0.3333, 0.6667, 0.4329], ["N", 0.3333, 0.1667, 0.4329], ["N", 0.5, 0.5, 0.4329], ["N", 0.6667, 0.8333, 0.4329], ["N", 0.5, 0.0, 0.4329], ["N", 0.6667, 0.3333, 0.4329], ["N", 0.8333, 0.6667, 0.4329], ["N", 0.8333, 0.1667, 0.4329], ["Ga", 0.0, 0.5, 0.3897], ["Ga", 0.1667, 0.8333, 0.3897], ["Ga", 0.0, 0.0, 0.3897], ["Ga", 0.1667, 0.3333, 0.3897], ["Ga", 0.3333, 0.6667, 0.3897], ["Ga", 0.3333, 0.1667, 0.3897], ["Ga", 0.5, 0.5, 0.3897], ["Ga", 0.6667, 0.8333, 0.3897], ["Ga", 0.5, 0.0, 0.3897], ["Ga", 0.6667, 0.3333, 0.3897], ["Ga", 0.8333, 0.6667, 0.3897], ["Ga", 0.8333, 0.1667, 0.3897], ["N", 0.1667, 0.6667, 0.3756], ["N", 0.3333, 1.0, 0.3756], ["N", 0.1667, 0.1667, 0.3756], ["N", 0.3333, 0.5, 0.3756], ["N", 0.5, 0.8333, 0.3756], ["N", 0.5, 0.3333, 0.3756], ["N", 0.6667, 0.6667, 0.3756], ["N", 0.8333, 1.0, 0.3756], ["N", 0.6667, 0.1667, 0.3756], ["N", 0.8333, 0.5, 0.3756], ["N", 0.0, 0.8333, 0.3756], ["N", 1.0, 0.3333, 0.3756], ["H", 0.3333, 1.0, 0.3531], ["H", 0.1667, 0.1667, 0.3531], ["H", 0.3333, 0.5, 0.3531], ["H", 0.5, 0.8333, 0.3531], ["H", 0.6667, 0.6667, 0.3531], ["H", 0.6667, 0.1667, 0.3531], ["H", 0.8333, 0.5, 0.3531], ["H", 0.0, 0.8333, 0.3531], ["H", 1.0, 0.3333, 0.3531], ["Ga", 0.004, 0.5072, 0.9982], ["Ga", 0.1693, 0.8359, 0.9982], ["Ga", 0.0025, 0.0044, 0.0002], ["Ga", 0.1667, 0.335, 0.0005], ["Ga", 0.3337, 0.6725, 0.001], ["Ga", 0.3328, 0.1685, 0.0021], ["Ga", 0.4994, 0.504, 0.0003], ["Ga", 0.6648, 0.831, 0.999], ["Ga", 0.5041, 0.0016, 0.999], ["Ga", 0.666, 0.3369, 0.9984], ["Ga", 0.8347, 0.6691, 0.0011], ["Ga", 0.8369, 0.1718, 0.9983], ["N", 0.1682, 0.6717, 0.0142], ["N", 0.3366, 0.0018, 0.0133], ["N", 0.167, 0.1696, 0.0151], ["N", 0.3324, 0.5033, 0.0137], ["N", 0.5027, 0.8367, 0.0144], ["N", 0.4995, 0.3373, 0.0141], ["N", 0.6669, 0.6683, 0.0145], ["N", 0.8327, 0.0011, 0.0125], ["N", 0.6695, 0.1711, 0.0129], ["N", 0.8343, 0.5009, 0.0134], ["N", 0.0037, 0.8377, 0.0137], ["N", 0.0012, 0.3372, 0.0135], ["Ga", 0.1664, 0.6673, 0.057], ["Ga", 0.3337, 0.9993, 0.0568], ["Ga", 0.1665, 0.1671, 0.0578], ["Ga", 0.3331, 0.5004, 0.0572], ["Ga", 0.5008, 0.8342, 0.0572], ["Ga", 0.5007, 0.3343, 0.0572], ["Ga", 0.6668, 0.6672, 0.0573], ["Ga", 0.8329, 0.0002, 0.0564], ["Ga", 0.6672, 0.1675, 0.0564], ["Ga", 0.8336, 0.4995, 0.0567], ["Ga", 0.0011, 0.8341, 0.0569], ["Ga", 0.9998, 0.334, 0.0567], ["N", 0.0, 0.5, 0.0714], ["N", 0.1667, 0.8333, 0.0714], ["N", 0.0, 0.0, 0.0714], ["N", 0.1667, 0.3333, 0.0714], ["N", 0.3333, 0.6667, 0.0714], ["N", 0.3333, 0.1667, 0.0714], ["N", 0.5, 0.5, 0.0714], ["N", 0.6667, 0.8333, 0.0714], ["N", 0.5, 0.0, 0.0714], ["N", 0.6667, 0.3333, 0.0714], ["N", 0.8333, 0.6667, 0.0714], ["N", 0.8333, 0.1667, 0.0714], ["Ga", 0.0, 0.5, 0.1146], ["Ga", 0.1667, 0.8333, 0.1146], ["Ga", 0.0, 0.0, 0.1146], ["Ga", 0.1667, 0.3333, 0.1146], ["Ga", 0.3333, 0.6667, 0.1146], ["Ga", 0.3333, 0.1667, 0.1146], ["Ga", 0.5, 0.5, 0.1146], ["Ga", 0.6667, 0.8333, 0.1146], ["Ga", 0.5, 0.0, 0.1146], ["Ga", 0.6667, 0.3333, 0.1146], ["Ga", 0.8333, 0.6667, 0.1146], ["Ga", 0.8333, 0.1667, 0.1146], ["N", 0.1667, 0.6667, 0.1287], ["N", 0.3333, 1.0, 0.1287], ["N", 0.1667, 0.1667, 0.1287], ["N", 0.3333, 0.5, 0.1287], ["N", 0.5, 0.8333, 0.1287], ["N", 0.5, 0.3333, 0.1287], ["N", 0.6667, 0.6667, 0.1287], ["N", 0.8333, 1.0, 0.1287], ["N", 0.6667, 0.1667, 0.1287], ["N", 0.8333, 0.5, 0.1287], ["N", 0.0, 0.8333, 0.1287], ["N", 1.0, 0.3333, 0.1287], ["Ga", 0.1667, 0.6667, 0.1719], ["Ga", 0.3333, 1.0, 0.1719], ["Ga", 0.1667, 0.1667, 0.1719], ["Ga", 0.3333, 0.5, 0.1719], ["Ga", 0.5, 0.8333, 0.1719], ["Ga", 0.5, 0.3333, 0.1719], ["Ga", 0.6667, 0.6667, 0.1719], ["Ga", 0.8333, 1.0, 0.1719], ["Ga", 0.6667, 0.1667, 0.1719], ["Ga", 0.8333, 0.5, 0.1719], ["Ga", 0.0, 0.8333, 0.1719], ["Ga", 1.0, 0.3333, 0.1719], ["N", 0.0, 0.5, 0.186], ["N", 0.1667, 0.8333, 0.186], ["N", 0.0, 0.0, 0.186], ["N", 0.1667, 0.3333, 0.186], ["N", 0.3333, 0.6667, 0.186], ["N", 0.3333, 0.1667, 0.186], ["N", 0.5, 0.5, 0.186], ["N", 0.6667, 0.8333, 0.186], ["N", 0.5, 0.0, 0.186], ["N", 0.6667, 0.3333, 0.186], ["N", 0.8333, 0.6667, 0.186], ["N", 0.8333, 0.1667, 0.186], ["Ga", 0.0, 0.5, 0.2292], ["Ga", 0.1667, 0.8333, 0.2292], ["Ga", 0.0, 0.0, 0.2292], ["Ga", 0.1667, 0.3333, 0.2292], ["Ga", 0.3333, 0.6667, 0.2292], ["Ga", 0.3333, 0.1667, 0.2292], ["Ga", 0.5, 0.5, 0.2292], ["Ga", 0.6667, 0.8333, 0.2292], ["Ga", 0.5, 0.0, 0.2292], ["Ga", 0.6667, 0.3333, 0.2292], ["Ga", 0.8333, 0.6667, 0.2292], ["Ga", 0.8333, 0.1667, 0.2292], ["N", 0.1667, 0.6667, 0.2433], ["N", 0.3333, 1.0, 0.2433], ["N", 0.1667, 0.1667, 0.2433], ["N", 0.3333, 0.5, 0.2433], ["N", 0.5, 0.8333, 0.2433], ["N", 0.5, 0.3333, 0.2433], ["N", 0.6667, 0.6667, 0.2433], ["N", 0.8333, 1.0, 0.2433], ["N", 0.6667, 0.1667, 0.2433], ["N", 0.8333, 0.5, 0.2433], ["N", 0.0, 0.8333, 0.2433], ["N", 1.0, 0.3333, 0.2433], ["H", 0.3333, 1.0, 0.2658], ["H", 0.1667, 0.1667, 0.2658], ["H", 0.3333, 0.5, 0.2658], ["H", 0.5, 0.8333, 0.2658], ["H", 0.6667, 0.6667, 0.2658], ["H", 0.6667, 0.1667, 0.2658], ["H", 0.8333, 0.5, 0.2658], ["H", 0.0, 0.8333, 0.2658], ["H", 1.0, 0.3333, 0.2658], ["Ta", 0.1826, 0.1753, 0.9359], ["Ta", 0.7218, 0.2843, 0.8716], ["O", 0.6601, 0.3275, 0.66], ["O", 0.6648, 0.3729, 0.734], ["Ta", 0.9708, 0.1522, 0.873], ["O", 0.4832, 0.5043, 0.6624], ["O", 0.1156, 0.0279, 0.9069], ["O", 0.4957, 0.7763, 0.7756], ["Ho", 0.688, 0.0053, 0.9308], ["Ta", 0.4716, 0.6589, 0.6885], ["Ta", 0.4848, 0.3136, 0.7551], ["O", 0.5011, 0.53, 0.9592], ["O", 0.4249, 0.1303, 0.7667], ["Ho", 0.6717, 0.7565, 0.8725], ["Ho", 0.0656, 0.8581, 0.7462], ["O", 0.9153, 0.2868, 0.8806], ["O", 0.4302, 0.9206, 0.8093], ["O", 0.1091, 0.2632, 0.905], ["Ta", 0.8337, 0.8104, 0.6842], ["O", 0.8283, 0.9898, 0.89], ["O", 0.3237, 0.5396, 0.7123], ["O", 0.6407, 0.8169, 0.9579], ["O", 0.8736, 0.4359, 0.7795], ["O", 0.3446, 0.9778, 0.9028], ["Ho", 0.9588, 0.102, 0.746], ["O", 0.6659, 0.1706, 0.9066], ["O", 0.8218, 0.7112, 0.9014], ["O", 0.0718, 0.0221, 0.7714], ["O", 0.7938, 0.6431, 0.6593], ["O", 0.5185, 0.0076, 0.9579], ["O", 0.8322, 0.6767, 0.9609], ["O", 0.2687, 0.6988, 0.8335], ["Ho", 0.0843, 0.6743, 0.6899], ["O", 0.362, 0.6786, 0.6595], ["O", 0.1399, 0.172, 0.8563], ["O", 0.7894, 0.9647, 0.7785], ["O", 0.0281, 0.5013, 0.6593], ["O", 0.2936, 0.5648, 0.9111], ["O", 0.351, 0.6945, 0.9601], ["Ho", 0.6294, 0.4584, 0.6867], ["O", 0.5877, 0.3783, 0.7947], ["Ta", 0.8179, 0.345, 0.7448], ["Ho", 0.5166, 0.1545, 0.8135], ["Ho", 0.2937, 0.1036, 0.8738], ["O", 0.4703, 0.6152, 0.8454], ["O", 0.9162, 0.12, 0.8304], ["O", 0.3182, 0.1638, 0.9608], ["Ta", 0.468, 0.4759, 0.8075], ["O", 0.2725, 0.0211, 0.8281], ["O", 0.1247, 0.2699, 0.7174], ["O", 0.3266, 0.1718, 0.6598], ["Ta", 0.7405, 0.0454, 0.809], ["O", 0.8334, 0.1949, 0.725], ["O", 0.8349, 0.1624, 0.6606], ["Ho", 0.136, 0.1646, 0.8065], ["O", 0.8302, 0.4586, 0.8463], ["O", 0.6469, 0.6563, 0.7068], ["O", 0.7922, 0.6795, 0.8476], ["Ho", 0.2581, 0.7713, 0.9226], ["O", 0.4989, 0.5039, 0.7584], ["Ho", 0.3414, 0.4331, 0.8806], ["Ta", 0.4422, 0.7373, 0.8157], ["O", 0.356, 0.2695, 0.9086], ["O", 0.5396, 0.8113, 0.9063], ["O", 0.1587, 0.3139, 0.9592], ["O", 0.6738, 0.1324, 0.782], ["O", 0.0345, 0.7258, 0.8356], ["O", 0.9589, 0.9496, 0.659], ["Ta", 0.4694, 0.6595, 0.9346], ["O", 0.7011, 0.1621, 0.8385], ["O", 0.2414, 0.8341, 0.7203], ["O", 0.5341, 0.2288, 0.8624], ["O", 0.6664, 0.8233, 0.6627], ["O", 0.6294, 0.8779, 0.8321], ["O", 0.8301, 0.9188, 0.7175], ["Ho", 0.2568, 0.4309, 0.7545], ["O", 0.8608, 0.7164, 0.7656], ["O", 0.1689, 0.8343, 0.9573], ["O", 0.1824, 0.8357, 0.6585], ["O", 0.0602, 0.7091, 0.8978], ["Ho", 0.6623, 0.0182, 0.6905], ["O", 0.851, 0.178, 0.9571], ["Ta", 0.895, 0.6248, 0.8728], ["O", 0.5396, 0.5724, 0.9028], ["Ho", 0.8152, 0.5855, 0.8036], ["O", 0.0277, 0.5191, 0.9585], ["O", 0.4095, 0.3109, 0.7149], ["O", 0.3344, 0.537, 0.7986], ["Ho", 0.484, 0.1512, 0.933], ["O", 0.5225, 0.0619, 0.7163], ["Ho", 0.9951, 0.3248, 0.6855], ["Ta", 0.2142, 0.8289, 0.8184], ["O", 0.6398, 0.6414, 0.8025], ["O", 0.9588, 0.4699, 0.7198], ["Ho", 0.35, 0.0035, 0.685], ["O", 0.0678, 0.2741, 0.7772], ["O", 0.1828, 0.8024, 0.7788], ["O", 0.3931, 0.3483, 0.8394], ["O", 0.6361, 0.3396, 0.9583], ["Ho", 0.0061, 0.3579, 0.9327], ["Ho", 0.9964, 0.8313, 0.9329], ["Ho", 0.4268, 0.9142, 0.7502], ["O", 0.1681, 0.0523, 0.7079], ["Ho", 0.6773, 0.7413, 0.7548], ["O", 0.5069, 0.9946, 0.6585], ["Ho", 0.6779, 0.5242, 0.933], ["Ta", 0.2389, 0.224, 0.6907], ["O", 0.5253, 0.8155, 0.7149], ["O", 0.7781, 0.4547, 0.8984], ["O", 0.1539, 0.2907, 0.6607], ["O", 0.9509, 0.7544, 0.7051], ["O", 0.0286, 0.0207, 0.9591], ["O", 0.3257, 0.2987, 0.7811]]}, "definitions": "The barrier for holes is the channel's valence edge less the insulator's, and that for electrons is the insulator's conduction edge less the channel's. By our own rule, the glass's valence edge passes over one filled level for every 20 anions, which in oxides usually puts it 0.2 to 0.7 eV under the highest, and with nitrogen can put it further. Its conduction edge passes over up to as many empty levels that are spread over fewer than ten atoms.", "run_times": ["r²SCAN and HSE06 on the channel's crystal in our DFT code (4 atoms): 11 s on 16 vCPUs (Intel Xeon).", "melt, quench and vibrations of the glass with PET-MAD, 6 runs (99 atoms): 1,888 to 2,299 s each on 4 vCPUs (AMD EPYC).", "r²SCAN relaxation of the glass in our DFT code, 6 runs (99 atoms): 182 to 586 s each on 16 vCPUs (Intel Xeon).", "levels of the glass in our DFT code, once with HSE06 and twice with dielectric-dependent PBE0, 6 runs (99 atoms): 315 to 493 s each on 16 vCPUs (Intel Xeon).", "melt and quench of the insulator on the channel with PET-MAD, 10 runs (281 atoms): 806 to 1,570 s each on 16 vCPUs (AMD EPYC, Intel Xeon).", "r²SCAN relaxation of the stack in our DFT code, 10 runs (371 atoms): 533 to 1,137 s each on 16 vCPUs (Intel Xeon)."]}